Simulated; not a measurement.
{"material": "amorphous SiO₂/largely crystalline HfO₂ with an oxide layer of 50% V and 50% Y", "family": "dipole layers between amorphous silica and largely crystalline hafnia", "design": {"dopant": "V", "codopant": "Y", "share": 50}, "added_cations_1e14_per_cm2": {"V": 3.63, "Y": 3.63}, "method": "Learned potentials made this structure. NEP89 quenched the two films, and PET-MAD relaxed them, and then, with every mass set to 25 u, melted the middle of the stack at 5000 K, held it at 3200 K for 4.5 ps, cooled it to 1400 K in 9 ps and then to 100 K, and relaxed it. r²SCAN at 500 eV (PAW, Γ point, dipole correction) then relaxed it for up to 12 steps, towards 0.12 eV/Å. Atoms tagged 0 stayed where the potentials put them, and those tagged 2 moved as one body. The undoped stacks' and crystalline oxides' values were calculated beforehand in the DFT code, with the same PAW files. A threshold shift is the vacuum step of a blank, which is the same stack with a layer of HfO₂, less this stack's.", "check_against_measurements": "This method missed its check: for six elements, differences between mean shifts were 0.32 V off, where 0.25 was allowed and predicting no change gives 0.44. That supports a large change's direction, and not its size. The other quantities are unchecked. No measured shift was compared for V. Measured with Y alone, in other stacks: −0.14 V for 0.1 nm of its oxide, and −0.22 V for 0.7 nm (Zheng et al., IEEE Transactions on Electron Devices, 2022).", "limits": "There is no silicon channel, gate metal or fixed charge, and the layer was put at the interface by hand. The potentials have no explicit long-range electrostatics. PET-MAD's energies favour large dipoles more than r²SCAN's do, so it probably exaggerates differences between layers. The slab's free faces can set its gap. The melt's height is fixed by an assumed volume for each oxide, which the added thickness mostly repeats.", "note": "This is one small glass. Its step scatters from glass to glass by 0.6 to 1.2 V, depending on the layer, so only the mean of many is a prediction. A state's shares are as the DFT code divides it among the atoms, and another division would give other shares.", "zero_of_the_shifts": "The blank only adds HfO₂ to HfO₂, which should shift nothing, yet its vacuum step lies 0.26 ± 0.05 V from that of the stack with no layer, for an unknown cause. So the zero of these shifts is unsure by about that much, and those from the blank were mostly more negative than the measured ones. This layer's mean shift is negative from the blank and positive from the stack with no layer, so the calculation doesn't show which way it moves a threshold.", "threshold_shift_of_all_cells_V": {"mean": -0.261, "standard_error": 0.068, "cells": 127, "mean_from_the_stack_with_no_layer": 0.007}, "r2SCAN": {"vacuum_step_hafnia_less_silica_eV": -1.388, "slab_gap_eV": 2.561, "highest_filled_state_shares": {"O": 0.92, "Si": 0.0, "Hf": 0.06, "Y": 0.0, "V": 0.01}, "lowest_empty_state_shares": {"O": 0.25, "Si": 0.01, "Hf": 0.02, "Y": 0.01, "V": 0.72}, "threshold_shift_V": 0.62, "largest_force_left_eV_per_angstrom": 0.335, "dopants": {"V": {"effective_coordination_number": 3.91, "oxygen_bond_angstrom": 1.733, "share_of_its_oxygens_on_Si": 0.22, "share_of_its_oxygens_on_Hf": 0.39}, "Y": {"effective_coordination_number": 5.29, "oxygen_bond_angstrom": 2.252, "share_of_its_oxygens_on_Si": 0.39, "share_of_its_oxygens_on_Hf": 0.33}}, "Si_O_Si_bridges": 41, "oxygens_on_one_Si": 14, "O_O_bonds": 0}, "structure_from_the_learned_potentials": {"cell_angstrom": [10.5, 10.5, 30.0], "elements": "O Si Si O O Si Si O O Si O O O O O O Si Si O O O O O Si O O O O O Si O O Si Si Si O O O O O Si O Si O O Si O Si O O O O O O Si Si Si O Si O Si O O O O O Si Si Si O O O O O Hf O O O O O Hf O Hf O Hf O O O O Hf O O O O O Hf O Hf Hf O Hf O O Hf Hf O O O O Hf O O Hf O O Hf Hf O Hf Hf O Hf Hf O O O Hf O O O O Hf O Hf O O Hf Hf O O O O O O O O O O O Y O V V O V O Y V Y O O O Y O O O O O", "tags": "100010010110110111110011000011111010011100101100100110011100101100100111222212212121221211222221122221211212112212211212111111212112211222111111111111111111111111111111", "positions_angstrom": [[0.592, 3.584, 10.56], [0.858, 0.258, 6.72], [0.683, 7.931, 6.373], [0.767, 7.976, 8.003], [8.454, 10.248, 11.562], [5.648, 7.048, 6.627], [1.409, 3.101, 6.786], [6.532, 5.65, 14.339], [6.904, 7.275, 5.575], [2.45, 1.127, 12.103], [9.911, 7.662, 17.43], [8.52, 2.298, 8.248], [6.056, 0.134, 12.138], [5.335, 7.826, 12.558], [2.857, 6.079, 8.092], [2.744, 7.518, 12.505], [0.854, 6.916, 17.413], [6.935, 10.448, 10.844], [8.306, 7.746, 11.312], [0.195, 8.372, 12.054], [10.346, 3.455, 6.527], [1.143, 9.414, 5.839], [0.905, 1.28, 12.632], [9.392, 8.93, 11.224], [4.306, 6.373, 5.971], [8.108, 4.556, 7.026], [7.948, 8.412, 7.66], [8.141, 2.042, 5.775], [4.427, 5.398, 12.668], [7.778, 2.679, 9.661], [4.098, 6.705, 10.384], [4.526, 7.891, 17.129], [5.973, 4.98, 12.885], [8.178, 8.204, 6.039], [4.202, 6.878, 12.007], [1.36, 10.481, 8.243], [1.685, 6.778, 5.845], [2.601, 1.846, 10.649], [6.511, 9.395, 9.695], [6.874, 5.544, 11.66], [8.206, 0.493, 6.328], [6.148, 6.028, 7.775], [9.958, 3.886, 11.626], [6.993, 0.261, 7.423], [0.579, 5.294, 17.13], [1.595, 7.82, 11.398], [1.627, 2.932, 8.373], [8.802, 3.104, 6.852], [9.932, 9.321, 9.754], [5.395, 8.51, 7.356], [6.852, 3.969, 9.278], [8.656, 2.969, 11.08], [1.51, 6.442, 10.487], [9.749, 0.4, 6.843], [2.838, 5.842, 6.498], [1.992, 3.136, 9.914], [8.199, 6.18, 10.998], [6.073, 3.394, 13.098], [6.639, 9.308, 8.092], [1.596, 1.596, 6.152], [3.227, 8.82, 16.746], [2.412, 4.269, 6.213], [1.979, 8.899, 10.236], [6.932, 1.414, 10.138], [9.667, 7.594, 5.849], [8.064, 9.692, 5.334], [2.86, 5.909, 9.696], [0.899, 9.18, 9.094], [7.376, 5.182, 8.344], [8.281, 6.031, 9.376], [9.472, 5.417, 11.635], [3.047, 4.342, 10.032], [4.573, 6.609, 22.855], [4.243, 8.358, 24.666], [3.094, 10.109, 24.24], [7.052, 4.859, 24.62], [8.396, 3.312, 19.244], [9.496, 8.362, 24.663], [7.094, 10.112, 22.66], [9.855, 2.904, 17.259], [0.43, 1.359, 23.133], [3.47, 9.682, 15.438], [5.687, 4.858, 23.141], [5.49, 5.282, 17.659], [3.097, 3.108, 24.237], [1.799, 4.864, 24.616], [5.882, 8.322, 21.03], [7.1, 6.603, 22.658], [3.079, 1.268, 20.167], [7.206, 10.165, 20.505], [4.57, 3.109, 22.847], [4.569, 10.112, 22.855], [9.822, 6.612, 22.85], [1.798, 1.359, 24.606], [9.495, 4.864, 24.666], [1.927, 10.054, 20.51], [0.585, 8.468, 21.015], [8.35, 6.609, 24.243], [5.685, 1.361, 23.145], [9.493, 1.355, 24.661], [8.349, 3.11, 24.248], [8.062, 0.803, 15.218], [1.845, 3.113, 22.654], [1.97, 3.084, 20.618], [4.355, 1.168, 18.564], [7.1, 3.109, 22.662], [5.2, 3.018, 19.096], [9.821, 3.113, 22.858], [0.566, 1.363, 21.017], [9.761, 1.461, 19.303], [9.815, 10.109, 22.845], [7.054, 8.359, 24.612], [9.237, 4.692, 18.044], [1.845, 10.106, 22.653], [1.849, 6.608, 22.653], [6.859, 2.981, 20.52], [7.299, 6.73, 20.506], [4.239, 1.363, 24.666], [4.704, 8.344, 19.246], [3.097, 6.608, 24.241], [3.352, 4.495, 20.471], [1.359, 3.17, 16.924], [2.295, 6.39, 20.585], [3.245, 9.687, 18.207], [0.884, 4.858, 21.017], [0.565, 10.209, 19.035], [0.436, 4.863, 23.139], [8.912, 6.092, 19.497], [1.802, 8.361, 24.61], [5.712, 1.02, 16.989], [0.981, 2.799, 18.95], [8.348, 10.108, 24.242], [7.051, 1.363, 24.621], [9.864, 8.529, 19.317], [5.655, 10.166, 19.16], [4.242, 4.855, 24.66], [0.434, 8.362, 23.135], [5.683, 8.36, 23.141], [1.23, 7.017, 19.003], [5.858, 1.318, 21.069], [6.305, 4.913, 20.91], [8.336, 1.395, 20.741], [8.415, 8.452, 20.732], [3.155, 8.436, 20.619], [4.008, 6.418, 19.383], [5.632, 0.87, 14.418], [8.609, 10.222, 18.899], [0.603, 1.805, 15.291], [0.006, 3.614, 13.126], [6.474, 7.085, 16.654], [2.218, 3.626, 15.05], [4.355, 4.705, 18.707], [7.252, 4.288, 15.29], [6.574, 9.029, 15.589], [1.196, 2.546, 13.953], [3.039, 4.353, 17.756], [7.413, 1.702, 13.203], [6.602, 0.222, 15.741], [4.54, 9.548, 13.484], [8.342, 3.382, 14.488], [3.034, 1.868, 17.12], [6.01, 3.382, 15.886], [4.166, 2.35, 15.286], [1.972, 7.752, 16.589], [3.101, 10.212, 12.142], [6.587, 7.466, 18.752], [3.029, 2.057, 13.363], [7.986, 5.271, 16.597]]}, "structure_after_r2SCAN": {"cell_angstrom": [10.5, 10.5, 30.0], "elements": "O Si Si O O Si Si O O Si O O O O O O Si Si O O O O O Si O O O O O Si O O Si Si Si O O O O O Si O Si O O Si O Si O O O O O O Si Si Si O Si O Si O O O O O Si Si Si O O O O O Hf O O O O O Hf O Hf O Hf O O O O Hf O O O O O Hf O Hf Hf O Hf O O Hf Hf O O O O Hf O O Hf O O Hf Hf O Hf Hf O Hf Hf O O O Hf O O O O Hf O Hf O O Hf Hf O O O O O O O O O O O Y O V V O V O Y V Y O O O Y O O O O O", "tags": "100010010110110111110011000011111010011100101100100110011100101100100111222212212121221211222221122221211212112212211212111111212112211222111111111111111111111111111111", "positions_angstrom": [[0.634, 3.642, 10.713], [0.858, 0.258, 6.72], [0.683, 7.931, 6.373], [0.767, 7.976, 8.003], [8.441, 10.276, 11.56], [5.648, 7.048, 6.627], [1.409, 3.101, 6.786], [6.605, 5.627, 14.065], [6.904, 7.275, 5.575], [2.285, 1.174, 12.153], [9.569, 8.216, 17.411], [8.52, 2.298, 8.248], [6.077, 0.15, 12.192], [5.202, 7.901, 12.62], [2.857, 6.079, 8.092], [2.647, 7.451, 12.522], [0.508, 7.447, 17.38], [6.912, 10.458, 10.858], [8.32, 7.787, 11.223], [0.166, 8.397, 12.045], [10.346, 3.455, 6.527], [1.143, 9.414, 5.839], [0.713, 1.258, 12.61], [9.389, 8.978, 11.2], [4.306, 6.373, 5.971], [8.108, 4.556, 7.026], [7.948, 8.412, 7.66], [8.141, 2.042, 5.775], [4.438, 5.394, 12.594], [7.734, 2.655, 9.632], [4.035, 6.757, 10.398], [4.21, 8.406, 17.158], [6.005, 4.97, 12.642], [8.178, 8.204, 6.039], [4.138, 6.896, 12.033], [1.36, 10.481, 8.243], [1.685, 6.778, 5.845], [2.508, 1.829, 10.675], [6.497, 9.401, 9.701], [6.772, 5.72, 11.422], [8.206, 0.493, 6.328], [6.148, 6.028, 7.775], [9.845, 3.862, 11.616], [6.993, 0.261, 7.423], [0.238, 5.842, 17.072], [1.549, 7.801, 11.391], [1.627, 2.932, 8.373], [8.802, 3.104, 6.852], [9.938, 9.385, 9.743], [5.395, 8.51, 7.356], [6.852, 3.969, 9.278], [8.653, 2.924, 10.978], [1.457, 6.447, 10.445], [9.749, 0.4, 6.843], [2.838, 5.842, 6.498], [1.963, 3.149, 9.935], [8.201, 6.228, 10.903], [6.246, 3.4, 12.627], [6.639, 9.308, 8.092], [1.596, 1.596, 6.152], [2.931, 9.37, 16.796], [2.412, 4.269, 6.213], [1.965, 8.904, 10.257], [6.878, 1.4, 10.113], [9.667, 7.594, 5.849], [8.064, 9.692, 5.334], [2.836, 5.917, 9.697], [0.899, 9.18, 9.094], [7.376, 5.182, 8.344], [8.361, 6.028, 9.296], [9.388, 5.405, 11.634], [3.035, 4.347, 10.03], [4.242, 7.115, 22.869], [3.912, 8.864, 24.68], [2.764, 10.615, 24.254], [6.721, 5.365, 24.634], [8.027, 3.633, 19.123], [9.165, 8.868, 24.677], [6.764, 10.618, 22.674], [9.63, 3.335, 17.079], [0.1, 1.865, 23.148], [3.261, 10.312, 15.528], [5.357, 5.364, 23.156], [5.024, 5.761, 17.621], [2.767, 3.614, 24.252], [1.469, 5.37, 24.63], [5.582, 8.812, 21.046], [6.77, 7.109, 22.672], [2.726, 1.805, 20.194], [6.9, 10.624, 20.54], [4.24, 3.615, 22.861], [4.238, 10.618, 22.87], [9.491, 7.118, 22.864], [1.467, 1.865, 24.62], [9.164, 5.37, 24.68], [1.613, 10.558, 20.53], [0.28, 8.955, 21.014], [8.02, 7.115, 24.257], [5.355, 1.867, 23.159], [9.162, 1.861, 24.676], [8.018, 3.616, 24.262], [7.887, 0.823, 15.431], [1.514, 3.619, 22.668], [1.6, 3.603, 20.626], [4.104, 1.669, 18.691], [6.77, 3.616, 22.676], [4.876, 3.539, 19.111], [9.49, 3.619, 22.872], [0.243, 1.859, 21.032], [9.406, 1.94, 19.368], [9.484, 10.615, 22.859], [6.723, 8.865, 24.626], [8.961, 5.048, 18.006], [1.514, 10.612, 22.667], [1.519, 7.114, 22.668], [6.552, 3.468, 20.527], [7.01, 7.179, 20.517], [3.909, 1.87, 24.68], [4.374, 8.822, 19.287], [2.766, 7.114, 24.255], [3.006, 4.994, 20.514], [1.091, 3.591, 16.935], [1.911, 6.917, 20.598], [2.934, 10.182, 18.281], [0.538, 5.4, 21.05], [0.252, 10.718, 19.047], [0.105, 5.369, 23.153], [8.521, 6.42, 19.456], [1.471, 8.867, 24.624], [5.361, 1.384, 16.97], [0.44, 3.49, 19.034], [8.018, 10.614, 24.256], [6.72, 1.869, 24.635], [9.572, 9.054, 19.296], [5.36, 10.626, 19.2], [3.911, 5.361, 24.675], [0.104, 8.869, 23.149], [5.352, 8.866, 23.156], [0.863, 7.548, 18.985], [5.51, 1.834, 21.034], [5.983, 5.392, 20.92], [8.019, 1.874, 20.827], [8.12, 8.9, 20.701], [2.84, 8.945, 20.663], [3.615, 6.915, 19.384], [5.547, 1.176, 14.395], [8.268, 10.723, 18.938], [0.425, 1.734, 15.317], [-0.517, 3.417, 13.188], [6.158, 7.449, 16.753], [1.792, 3.783, 15.017], [3.956, 5.194, 18.746], [6.764, 4.474, 15.4], [6.124, 9.292, 15.484], [0.881, 2.54, 13.989], [2.607, 4.807, 17.856], [7.45, 1.797, 13.218], [6.33, 0.481, 15.79], [4.58, 9.687, 13.541], [7.776, 3.3, 14.909], [2.678, 2.29, 17.314], [5.233, 3.858, 15.639], [3.731, 2.211, 15.368], [1.649, 8.331, 16.604], [3.011, 10.294, 12.31], [6.24, 7.906, 18.791], [2.737, 2.208, 13.385], [7.518, 5.524, 16.695]]}, "run_times": ["melt and quench of 2 cells with the learned potential PET-MAD, 64 runs (168 atoms): 2,280 to 5,525 s each on 4 vCPUs (AMD EPYC, Intel Xeon).", "r²SCAN relaxation, 128 runs (168 atoms): 89 to 735 s each on 16 vCPUs (AMD EPYC, Intel Xeon).", "HSE06 single point, 4 runs (168 atoms): 454 to 712 s each on 16 vCPUs (AMD EPYC)."]}